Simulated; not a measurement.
{"material": "amorphous SiO₂/largely crystalline HfO₂ with an oxide layer of 75% V and 25% Sn", "family": "dipole layers between amorphous silica and largely crystalline hafnia", "design": {"dopant": "Sn", "codopant": "V", "share": 75}, "added_cations_1e14_per_cm2": {"Sn": 1.81, "V": 5.44}, "method": "Learned potentials made this structure. NEP89 quenched the two films, and PET-MAD relaxed them, and then, with every mass set to 25 u, melted the middle of the stack at 5000 K, held it at 3200 K for 4.5 ps, cooled it to 1400 K in 9 ps and then to 100 K, and relaxed it. r²SCAN at 500 eV (PAW, Γ point, dipole correction) then relaxed it for up to 12 steps, towards 0.12 eV/Å. Atoms tagged 0 stayed where the potentials put them, and those tagged 2 moved as one body. The undoped stacks' and crystalline oxides' values were calculated beforehand in the DFT code, with the same PAW files. A threshold shift is the vacuum step of a blank, which is the same stack with a layer of HfO₂, less this stack's.", "check_against_measurements": "This method missed its check: for six elements, differences between mean shifts were 0.32 V off, where 0.25 was allowed and predicting no change gives 0.44. That supports a large change's direction, and not its size. The other quantities are unchecked. No measured shift was compared for Sn. No measured shift was compared for V.", "limits": "There is no silicon channel, gate metal or fixed charge, and the layer was put at the interface by hand. The potentials have no explicit long-range electrostatics. PET-MAD's energies favour large dipoles more than r²SCAN's do, so it probably exaggerates differences between layers. The slab's free faces can set its gap. The melt's height is fixed by an assumed volume for each oxide, which the added thickness mostly repeats.", "note": "This is one small glass. Its step scatters from glass to glass by 0.6 to 1.2 V, depending on the layer, so only the mean of many is a prediction. A state's shares are as the DFT code divides it among the atoms, and another division would give other shares.", "zero_of_the_shifts": "The blank only adds HfO₂ to HfO₂, which should shift nothing, yet its vacuum step lies 0.26 ± 0.05 V from that of the stack with no layer, for an unknown cause. So the zero of these shifts is unsure by about that much, and those from the blank were mostly more negative than the measured ones. This layer's mean shift is negative from the blank and positive from the stack with no layer, so the calculation doesn't show which way it moves a threshold.", "threshold_shift_of_all_cells_V": {"mean": -0.144, "standard_error": 0.078, "cells": 119, "mean_from_the_stack_with_no_layer": 0.134}, "r2SCAN": {"vacuum_step_hafnia_less_silica_eV": -1.306, "slab_gap_eV": 2.238, "highest_filled_state_shares": {"O": 0.93, "Si": 0.0, "Hf": 0.03, "V": 0.03, "Sn": 0.0}, "lowest_empty_state_shares": {"O": 0.23, "Si": 0.0, "Hf": 0.04, "V": 0.73, "Sn": 0.0}, "threshold_shift_V": -0.282, "largest_force_left_eV_per_angstrom": 0.106, "dopants": {"Sn": {"effective_coordination_number": 5.52, "oxygen_bond_angstrom": 2.054, "share_of_its_oxygens_on_Si": 0.0, "share_of_its_oxygens_on_Hf": 0.82}, "V": {"effective_coordination_number": 3.83, "oxygen_bond_angstrom": 1.721, "share_of_its_oxygens_on_Si": 0.26, "share_of_its_oxygens_on_Hf": 0.48}}, "Si_O_Si_bridges": 45, "oxygens_on_one_Si": 6, "O_O_bonds": 0}, "structure_from_the_learned_potentials": {"cell_angstrom": [10.5, 10.5, 30.0], "elements": "O Si O O Si O O O O O O O Si Si O O Si Si O O Si O O O O O O Si Si O Si Si O Si Si Si O Si O O O Si Si O O O O O Si Si O O Si Si O O O O O O Si O O O O Si O O O O Si O O O O Hf O O Hf O O O O O O O Hf O O O O O O Hf O O O O Hf O O O Hf Hf O O Hf Hf O O O O O O O O Hf O Hf O Hf Hf O Hf O Hf O Hf O Hf Hf O Hf O O Hf O Hf Hf O O Hf O Hf O V O V O O O O O O O V V Sn O Sn V O O O O O O O O V O", "tags": "111010100010011100000100100111111011000101011111000100100001010010110010122222112211112221212122112212111122211111121222122221212111212122211211111111111111111111111111111", "positions_angstrom": [[4.388, 3.686, 10.619], [1.634, 7.581, 11.817], [10.387, 1.892, 10.892], [10.174, 3.996, 5.37], [3.818, 0.79, 13.612], [6.128, 1.006, 5.848], [3.374, 1.869, 9.466], [4.032, 7.667, 8.472], [0.287, 7.834, 7.686], [8.171, 8.088, 8.036], [4.454, 9.853, 13.279], [9.475, 1.37, 5.762], [5.433, 10.312, 6.742], [3.211, 3.515, 9.468], [9.814, 8.535, 9.999], [9.01, 10.315, 11.718], [9.619, 8.668, 8.436], [2.504, 10.096, 7.004], [2.319, 4.42, 5.749], [2.261, 8.677, 6.202], [0.765, 8.012, 6.142], [6.927, 6.992, 10.106], [1.303, 0.606, 6.631], [10.314, 9.224, 5.531], [8.441, 7.829, 12.119], [5.412, 8.695, 6.425], [7.575, 3.194, 5.672], [0.302, 5.205, 13.295], [4.335, 8.665, 12.204], [3.726, 1.588, 12.195], [7.034, 7.115, 11.709], [8.888, 1.302, 11.099], [9.913, 4.254, 10.054], [4.936, 7.294, 7.167], [4.359, 2.032, 10.793], [0.456, 3.418, 10.96], [6.409, 2.52, 7.975], [6.594, 1.3, 9.036], [6.242, 6.45, 7.614], [1.797, 3.789, 10.153], [8.523, 5.543, 8.594], [9.574, 8.827, 11.561], [10.264, 0.127, 6.415], [8.095, 1.294, 9.683], [0.566, 3.774, 12.535], [3.04, 7.754, 12.612], [7.009, 5.678, 12.434], [5.745, 7.914, 12.242], [9.132, 2.937, 6.079], [0.816, 5.0, 6.002], [6.099, 10.469, 8.225], [2.024, 7.702, 10.23], [6.217, 2.586, 6.349], [9.75, 4.507, 8.468], [0.85, 6.212, 12.126], [9.269, 3.171, 7.683], [0.504, 5.069, 7.6], [4.152, 6.164, 6.291], [0.719, 6.55, 5.438], [4.07, 9.216, 10.683], [3.755, 4.588, 6.522], [4.81, 1.565, 14.623], [2.544, 9.824, 8.596], [3.454, 4.271, 8.085], [0.537, 8.722, 12.247], [7.463, 6.754, 8.607], [3.639, 4.053, 14.934], [8.134, 1.985, 12.409], [3.888, 0.28, 6.602], [4.923, 3.544, 6.023], [3.158, 8.601, 9.477], [9.679, 10.195, 7.878], [5.84, 0.333, 17.276], [2.83, 2.425, 22.61], [0.104, 2.417, 22.804], [4.234, 7.666, 23.1], [2.862, 0.668, 24.561], [8.114, 0.668, 24.561], [7.569, 3.023, 17.217], [4.087, 9.296, 18.998], [0.098, 5.913, 22.809], [8.108, 4.167, 24.575], [9.282, 4.233, 20.945], [6.48, 2.366, 18.924], [6.507, 9.21, 19.381], [4.014, 4.152, 20.98], [9.481, 4.164, 23.1], [2.858, 4.165, 24.57], [0.424, 0.662, 24.619], [0.971, 5.899, 19.477], [2.822, 5.911, 22.613], [9.212, 5.165, 13.65], [8.072, 5.911, 22.614], [7.592, 6.422, 17.009], [8.081, 2.427, 22.614], [0.105, 9.411, 22.801], [3.968, 0.644, 20.974], [3.93, 7.608, 20.949], [1.572, 2.416, 24.192], [8.111, 7.664, 24.565], [8.934, 6.323, 18.711], [5.67, 7.671, 24.63], [2.701, 5.827, 20.507], [7.471, 10.233, 16.46], [6.869, 5.009, 18.427], [8.683, 0.951, 17.541], [4.234, 4.168, 23.099], [6.823, 2.419, 24.197], [5.351, 9.416, 22.808], [5.694, 7.305, 17.743], [6.643, 4.125, 20.78], [7.838, 8.442, 16.934], [1.394, 8.04, 20.424], [4.003, 5.759, 19.001], [5.501, 3.408, 16.82], [0.42, 7.665, 24.625], [0.093, 4.134, 19.224], [5.674, 0.668, 24.622], [9.486, 7.662, 23.097], [5.667, 4.167, 24.628], [7.844, 2.471, 20.502], [4.24, 0.669, 23.096], [2.859, 7.664, 24.567], [6.818, 5.916, 24.2], [5.355, 2.42, 22.807], [5.163, 4.089, 19.243], [5.348, 5.919, 22.813], [2.793, 9.374, 20.547], [2.829, 9.415, 22.611], [7.86, 5.767, 20.422], [8.137, 9.581, 20.521], [8.867, 3.115, 18.787], [1.571, 9.412, 24.192], [9.615, 9.395, 19.03], [8.081, 9.415, 22.612], [2.531, 2.222, 20.389], [0.417, 4.163, 24.626], [9.491, 0.664, 23.094], [6.821, 9.416, 24.194], [1.536, 0.365, 20.004], [6.766, 0.709, 20.719], [1.567, 5.911, 24.196], [1.006, 7.416, 17.292], [5.342, 0.602, 19.208], [2.372, 0.592, 14.311], [0.444, 6.121, 16.269], [9.018, 7.663, 20.926], [0.998, 1.037, 15.355], [6.287, 3.946, 14.15], [5.766, 1.365, 10.435], [6.914, 6.546, 14.942], [1.567, 3.962, 20.674], [9.288, 0.821, 20.775], [0.992, 2.399, 18.818], [7.754, 1.958, 15.356], [7.47, 5.237, 14.094], [8.341, 1.135, 13.986], [10.492, 7.591, 19.093], [9.996, 0.85, 14.326], [10.473, 0.686, 18.611], [4.982, 3.265, 15.156], [0.845, 0.156, 16.838], [1.093, 5.621, 14.654], [7.595, 10.169, 14.328], [6.288, 6.97, 20.355], [1.07, 2.56, 15.721], [0.3, 4.753, 17.246], [3.972, 2.331, 19.021], [9.422, 6.653, 15.976], [5.274, 7.823, 19.247], [7.973, 4.571, 16.067]]}, "structure_after_r2SCAN": {"cell_angstrom": [10.5, 10.5, 30.0], "elements": "O Si O O Si O O O O O O O Si Si O O Si Si O O Si O O O O O O Si Si O Si Si O Si Si Si O Si O O O Si Si O O O O O Si Si O O Si Si O O O O O O Si O O O O Si O O O O Si O O O O Hf O O Hf O O O O O O O Hf O O O O O O Hf O O O O Hf O O O Hf Hf O O Hf Hf O O O O O O O O Hf O Hf O Hf Hf O Hf O Hf O Hf O Hf Hf O Hf O O Hf O Hf Hf O O Hf O Hf O V O V O O O O O O O V V Sn O Sn V O O O O O O O O V O", "tags": "111010100010011100000100100111111011000101011111000100100001010010110010122222112211112221212122112212111122211111121222122221212111212122211211111111111111111111111111111", "positions_angstrom": [[4.366, 3.702, 10.626], [1.662, 7.587, 11.793], [10.46, 1.802, 10.738], [10.174, 3.996, 5.37], [3.983, 0.757, 13.568], [6.128, 1.006, 5.848], [3.472, 1.844, 9.446], [4.032, 7.667, 8.472], [0.287, 7.834, 7.686], [8.171, 8.088, 8.036], [4.677, 9.856, 13.188], [9.475, 1.37, 5.762], [5.433, 10.312, 6.742], [3.244, 3.479, 9.437], [9.808, 8.537, 10.003], [9.056, 10.318, 11.722], [9.619, 8.668, 8.436], [2.504, 10.096, 7.004], [2.319, 4.42, 5.749], [2.261, 8.677, 6.202], [0.765, 8.012, 6.142], [6.908, 7.002, 10.09], [1.303, 0.606, 6.631], [10.314, 9.224, 5.531], [8.385, 7.851, 12.114], [5.412, 8.695, 6.425], [7.575, 3.194, 5.672], [0.498, 5.112, 13.134], [4.396, 8.636, 12.183], [3.789, 1.589, 12.188], [7.038, 7.04, 11.692], [8.953, 1.271, 11.001], [9.908, 4.218, 10.052], [4.936, 7.294, 7.167], [4.412, 2.054, 10.796], [0.495, 3.333, 10.853], [6.409, 2.52, 7.975], [6.594, 1.3, 9.036], [6.242, 6.45, 7.614], [1.784, 3.712, 9.996], [8.523, 5.543, 8.594], [9.557, 8.796, 11.565], [10.264, 0.127, 6.415], [8.119, 1.23, 9.622], [0.72, 3.659, 12.42], [3.035, 7.846, 12.618], [7.167, 5.564, 12.318], [5.695, 7.71, 12.263], [9.132, 2.937, 6.079], [0.816, 5.0, 6.002], [6.099, 10.469, 8.225], [2.037, 7.771, 10.222], [6.217, 2.586, 6.349], [9.75, 4.507, 8.468], [0.989, 6.14, 11.97], [9.269, 3.171, 7.683], [0.504, 5.069, 7.6], [4.152, 6.164, 6.291], [0.719, 6.55, 5.438], [4.158, 9.19, 10.658], [3.755, 4.588, 6.522], [4.914, 1.582, 14.59], [2.544, 9.824, 8.596], [3.454, 4.271, 8.085], [0.496, 8.626, 12.281], [7.463, 6.754, 8.607], [3.885, 4.138, 15.048], [8.285, 2.023, 12.312], [3.888, 0.28, 6.602], [4.923, 3.544, 6.023], [3.192, 8.622, 9.472], [9.679, 10.195, 7.878], [6.218, 0.272, 17.091], [3.272, 2.35, 22.381], [0.547, 2.342, 22.576], [4.677, 7.592, 22.872], [3.305, 0.593, 24.332], [8.556, 0.594, 24.333], [7.958, 2.947, 17.038], [4.499, 9.192, 18.767], [0.54, 5.839, 22.58], [8.55, 4.093, 24.347], [9.722, 4.17, 20.72], [6.896, 2.298, 18.739], [6.897, 9.144, 19.187], [4.433, 4.083, 20.74], [9.923, 4.089, 22.872], [3.3, 4.091, 24.342], [0.866, 0.587, 24.391], [1.478, 5.826, 19.159], [3.264, 5.836, 22.384], [9.418, 5.139, 13.49], [8.514, 5.836, 22.386], [7.994, 6.365, 16.819], [8.523, 2.352, 22.386], [0.547, 9.337, 22.573], [4.403, 0.56, 20.747], [4.364, 7.552, 20.746], [2.014, 2.341, 23.964], [8.553, 7.59, 24.337], [9.39, 6.241, 18.503], [6.112, 7.596, 24.401], [3.133, 5.78, 20.289], [7.839, 10.146, 16.303], [7.314, 4.961, 18.247], [9.036, 0.883, 17.383], [4.676, 4.093, 22.871], [7.265, 2.345, 23.968], [5.793, 9.341, 22.58], [6.104, 7.254, 17.503], [7.07, 4.064, 20.575], [8.282, 8.369, 16.775], [1.833, 7.935, 20.198], [4.508, 5.791, 18.829], [5.856, 3.409, 16.754], [0.862, 7.59, 24.396], [0.521, 4.087, 19.012], [6.116, 0.593, 24.394], [9.928, 7.588, 22.869], [6.109, 4.093, 24.4], [8.266, 2.417, 20.287], [4.682, 0.595, 22.868], [3.301, 7.59, 24.339], [7.26, 5.842, 23.972], [5.798, 2.346, 22.579], [5.597, 4.029, 19.02], [5.79, 5.844, 22.585], [3.213, 9.305, 20.324], [3.271, 9.34, 22.383], [8.291, 5.714, 20.213], [8.533, 9.474, 20.286], [9.287, 3.066, 18.565], [2.013, 9.337, 23.964], [10.042, 9.3, 18.844], [8.523, 9.34, 22.384], [2.959, 2.175, 20.174], [0.859, 4.088, 24.398], [9.933, 0.589, 22.866], [7.263, 9.342, 23.966], [1.958, 0.303, 19.819], [7.216, 0.644, 20.521], [2.009, 5.837, 23.968], [1.41, 7.351, 17.027], [5.769, 0.518, 19.026], [2.546, 0.433, 14.226], [0.811, 6.038, 16.041], [9.451, 7.577, 20.712], [1.178, 0.916, 15.222], [6.456, 3.894, 14.082], [5.834, 1.412, 10.463], [7.202, 6.504, 14.8], [1.997, 3.923, 20.466], [9.728, 0.763, 20.486], [1.401, 2.336, 18.637], [8.048, 1.885, 15.2], [7.692, 5.157, 13.978], [8.538, 1.038, 13.811], [10.944, 7.517, 18.835], [10.173, 0.67, 14.204], [10.822, 0.645, 18.508], [5.19, 3.263, 15.144], [1.135, 0.076, 16.726], [1.391, 5.495, 14.429], [7.721, 10.116, 14.183], [6.733, 6.929, 20.132], [1.236, 2.457, 15.524], [0.649, 4.672, 17.005], [4.388, 2.268, 18.814], [9.789, 6.574, 15.743], [5.642, 7.697, 19.015], [8.288, 4.504, 15.851]]}, "run_times": ["melt and quench of 2 cells with the learned potential PET-MAD, 64 runs (171 atoms): 2,137 to 6,844 s each on 4 vCPUs (AMD EPYC, Intel Xeon).", "r²SCAN relaxation, 128 runs (171 atoms): 112 to 1,856 s each on 16 vCPUs (AMD EPYC, Intel Xeon).", "HSE06 single point, 4 runs (171 atoms): 634 to 1,281 s each on 16 vCPUs (AMD EPYC, Intel Xeon)."]}